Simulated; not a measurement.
{"formula": "NiGaAtO6", "space_group": "P-31c", "property": "altermagnetism and spin splitting", "method": {"name": "r²SCAN+U (U = 2.4 eV on Ni)", "program": "dft", "known_error": "Its classing of a given order agreed with a second analysis for all 137 antiferromagnets in our tests, and r²SCAN overstated the largest splitting by 40% in the one metal that we set against photoemission (Yang et al., arXiv:2405.12575)."}, "notes": ["These values belong to the calculated collinear order, which may well not be the real one, and another order would have others.", "In the calculated order, spins are opposed in all of the Ni–Ni pairs at 4.45 Å and in none at 5.13 Å. The real crystal's pattern can be another.", "The remaining notes are on the crystal's structure and ground state.", "Nearly all the compounds of At from which the hull is built are copies of like elements' compounds, so a missing competing phase is likelier than usual.", "Spin–orbit coupling, left out unless a result names it, is strong in At. In our r²SCAN tests it raised four astatides' formation energies by 0.2 eV per At atom, lowered KAtF₄'s by as much, and narrowed the astatides' gaps by up to 0.9 eV.", "In our tests on oxides of divalent Mn or Ni, the gap in r²SCAN with a U was mostly too narrow, by up to 1.8 eV.", "r²SCAN+U can choose the wrong magnetic order, or give one to a crystal that really has none."], "structure": {"cell": {"a": 5.131, "c": 8.904}, "sites": [["Ni", "2b", 0, 0, 0], ["Ga", "2c", "1/3", "2/3", 0.25], ["At", "2d", "2/3", "1/3", 0.25], ["O", "12i", -0.0033, 0.3453, 0.6291]], "relaxed_in": "r²SCAN+U (U = 2.4 eV on Ni)", "starting_structure": "a guess, made by putting other elements into another crystal's structure, with its cell estimated from like compounds, by learned potentials and a fit to DFT's volumes"}, "values": {"is_altermagnet": true, "largest_spin_moment_within_a_sphere_μB": 1.73, "wave_type": "g", "mean_splitting_in_the_top_1_eV_of_filled_states_eV": 0.014, "mean_splitting_in_the_bottom_1_eV_of_empty_states_eV": 0.005, "largest_splitting_in_those_filled_states_eV": 0.112, "is_clearly_below_other_sorts_of_order": null, "best_other_order_less_best_altermagnet_meV_per_magnetic_atom": 2.2}, "ground_state": {"method": "r²SCAN+U", "program": "dft", "energy_above_hull_meV_per_atom": 175, "magnetic_order": "antiferromagnetic"}, "notes_on_the_results": {"notes": ["It is an altermagnet, of g-wave type. No translation or inversion takes one spin's atoms to the other's, but a twofold rotation does. So the two spins' bands are split, with a sign that changes across four surfaces through Γ. Of the orders that were searched, the best that isn't an altermagnet lies 2.2 meV per Ni higher. That compares the best order of each sort on the structure and k-points of the search's rougher runs, and so leaves out what each gains by relaxing. An order that alternates from cell to cell is no altermagnet. For each of the 3 distinct ways to double the cell, the one that is most like this order was also run, with no atom moved from this order's own relaxed structure. The lowest of those, which alternates across the (001) planes, lies 3.8 meV per Ni higher. The energy that is given for the best other order counts the lowest of the doubled cells too.", "The splittings leave out spin–orbit coupling, and are between each band and the same band of the other spin at its k-point. A mean splitting is over a mesh of 1,009 k-points that is skewed to keep off the planes where symmetry allows no splitting. The largest splitting found in the top 1 eV of the filled states is 0.11 eV, between −0.86 and −0.75 eV from the valence top, at a point near k = (0.17, −0.01, 0.29). Bands are paired in order of energy, which understates a splitting where they cross. Here k is in the reciprocal axes of the conventional cell."]}, "run_times": {"this_property": ["r²SCAN+U single point with band energies (18 atoms, 320 k-points, bands at 504 k-points, spin-polarised): 3.4 min on 16 vCPUs (Intel Xeon).", "r²SCAN+U single point, 4 runs (spin-polarised): from 10 s (18 atoms, 144 k-points) to 1.8 min (36 atoms, 72 k-points) on 16 vCPUs, summing to 3.7 min.", "Together these used 1.9 vCPU-hours."]}}